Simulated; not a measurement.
{"formula": "Sc2Mg3Al2", "space_group": "Cmmm", "property": "electric field gradients and quadrupole couplings", "method": {"name": "r²SCAN", "program": "dft", "known_error": "In our tests on 74 crystals, 83 quadrupole couplings of various elements lay typically 10% from the measured ones, and within 25% four times in five, though small ones can be far off."}, "notes": ["The gradients are for atoms at rest. Vzz is the tensor's principal value of largest size. A coupling is the size of eQVzz/h, for the isotope's tabulated quadrupole moment Q (Stone, IAEA, INDC(NDS)-0833, 2021). A site's number counts its element's sites in the structure's order."], "caution": "Some of these results are doubtful; see the notes after them.", "structure": {"cell": {"a": 4.352, "b": 20.795, "c": 3.264}, "sites": [["Sc", "4i", 0, 0.1643, 0], ["Mg", "2a", 0, 0, 0], ["Mg", "4j", 0, 0.4217, 0.5], ["Al", "4j", 0, 0.2846, 0.5]], "relaxed_in": "r²SCAN", "starting_structure": "a calculated one from the Alexandria database"}, "values": {"sites": {"Sc": {"Vzz_1e21_V_per_m2": -3.22, "asymmetry": 0.16, "isotope": "45Sc", "quadrupole_coupling_size_MHz": 17.1, "highest_NQR_line_MHz": 3.66}, "Mg1": {"Vzz_1e21_V_per_m2": -0.95, "asymmetry": 0.13, "isotope": "25Mg", "quadrupole_coupling_size_MHz": 4.55, "highest_NQR_line_MHz": 1.36}, "Mg2": {"Vzz_1e21_V_per_m2": -0.09, "asymmetry": 0.77, "isotope": "25Mg", "quadrupole_coupling_size_MHz": 0.424, "highest_NQR_line_MHz": 0.116}, "Al": {"Vzz_1e21_V_per_m2": 1.72, "asymmetry": 0.43, "Vzz_axis": "along c", "isotope": "27Al", "quadrupole_coupling_size_MHz": 6.09, "highest_NQR_line_MHz": 1.77}}}, "ground_state": {"method": "r²SCAN", "program": "dft", "energy_above_hull_meV_per_atom": 27, "magnetic_order": "none"}, "notes_on_the_results": {"notes": ["By Löwdin's projections, Al's p orbital along the axis of Vzz holds 0.82 electrons, and the two across it 0.93 each on average. These counts move charge from anions to cations, so they compare only between sites with like neighbours, and to about 0.03 electron. In our tests an imbalance of under 0.2 electron followed the gradient poorly.", "At Sc, Mg1 and Mg2, a coarser mesh of k-points may change the gradient by up to a quarter, or by 0.04 × 10²¹ V/m² where it is small."]}, "run_times": {"this_property": ["r²SCAN single point with electric field gradients, 2 runs (7 atoms): 7 s (1,260 k-points) and 14 s (2,736 k-points) on 16 vCPUs (AMD EPYC).", "r²SCAN single point (7 atoms, 624 k-points): 16 s on 4 vCPUs (AMD EPYC).", "Together these used 6.7 vCPU-minutes."]}}